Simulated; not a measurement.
{"formula": "Mn2GeTe2F2", "space_group": "P-4m2", "property": "piezoelectric response", "method": {"name": "r²SCAN, from the Berry phases and stresses of strained cells, the Born charges and the vibrations at Γ, at 0 K", "program": "dft", "known_error": "In our tests of r²SCAN on three crystals like wurtzite, d₃₃ was 2 to 20% from the measured one, and a soft crystal's coefficients, or those whose electrons' and atoms' parts largely cancel, can be much further off; none of those tests was on a magnet."}, "notes": ["The values leave out spin–orbit coupling.", "The remaining notes are on the crystal's structure and ground state.", "With spin–orbit coupling a gap in r²SCAN is usually too narrow, so it needn't be nearer the real one than the gap without.", "r²SCAN can choose the wrong magnetic order, or give one to a crystal that really has none."], "caution": "Some of these results are doubtful; see the notes after them.", "structure": {"cell": {"a": 3.82, "c": 9.707}, "sites": [["Mn", "2g", 0, 0.5, 0.3731], ["Ge", "1a", 0, 0, 0], ["Te", "2g", 0, 0.5, 0.7846], ["F", "1c", 0.5, 0.5, 0.5], ["F", "1d", 0, 0, 0.5]], "relaxed_in": "r²SCAN", "starting_structure": "a calculated one from the Open Quantum Materials Database"}, "values": {"largest_longitudinal_e_C_per_m2": null, "largest_longitudinal_d_pC_per_N": null, "largest_shear_d_pC_per_N": null, "size_of_hydrostatic_d_pC_per_N": null, "largest_longitudinal_g_mV_m_per_N": null, "largest_thickness_coupling_k2_percent": null, "largest_shear_thickness_coupling_k2_percent": null, "largest_clamped_film_e31f_C_per_m2": null, "largest_harvesting_figure_GPa": null, "e_C_per_m2": null, "d_pC_per_N": null}, "ground_state": {"method": "r²SCAN", "program": "dft", "energy_above_hull_meV_per_atom": 260, "magnetic_order": "antiferromagnetic"}, "notes_on_the_results": {"notes": ["Those differ slightly, which adds to the error of any difference between the runs, and can by itself fail a check.", "No reliable coefficients were found. A vibration at Γ is imaginary, at 34i cm⁻¹, so in r²SCAN the crystal would distort, unless zero-point motion or heat holds it. The response to a strain is given only at a minimum. That vibration's kinetic energy is 85% Te. Moving the atoms along the vibration at 34i cm⁻¹ would lower the space group to Pm or C2, or further, depending on how its components are combined.", "The remaining notes are on the crystal's structure and ground state.", "The ground state's band edges weren't searched for again with spin–orbit coupling, so its gap with that may be too wide.", "Without a U, the gap in r²SCAN of a compound with moments on an open d shell can be several times too narrow."]}, "run_times": {"this_property": ["r²SCAN finite-difference Γ-point phonons with their ground state (28 atoms, 64 k-points, spin-polarised): 19 min on 16 vCPUs (Intel Xeon).", "r²SCAN single point with Berry-phase polarisation, 17 runs (28 atoms, 100 k-points, spin-polarised): 24 s to 4.9 min each on 16 vCPUs, summing to 43 min.", "HSE06 single point (28 atoms, 3×3×3 k-mesh, spin-polarised): 2.5 min on 16 vCPUs (Intel Xeon).", "HSE06 DFPT permittivity and Born charges with their ground state (28 atoms, 3×3×3 k-mesh, spin-polarised): 66 min on 32 vCPUs (Intel Xeon).", "PBEsol+U single point, 3 runs (28 atoms, spin-polarised): from 29 s (64 k-points) to 33 s (3×3×3 k-mesh) on 4 vCPUs (Intel Xeon), summing to 92 s.", "PBEsol+U search for the lowest filling of the orbitals (28 atoms, 4 k-points, spin-polarised, light settings): 57 s on 4 vCPUs (Intel Xeon).", "PBEsol+U single point with band energies, 5 runs (28 atoms, 64 k-points, spin-polarised): from 32 s (bands at 5 k-points) to 71 s (bands at 43 k-points) on 16 vCPUs, summing to 4.1 min.", "PBEsol+U DFPT permittivity and Born charges with their ground state (28 atoms, 64 k-points, 288-point k-mesh for the field's response in a reduced basis, spin-polarised): 28 min on 32 vCPUs (Intel Xeon).", "r²SCAN finite-difference Γ-point phonons with their ground state (28 atoms, 256 k-points, spin-polarised): 6.2 h on 16 vCPUs (Intel Xeon).", "Together these used 167 vCPU-hours."]}}